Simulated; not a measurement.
{"formula": "MgSe2O5", "space_group": "Pbcn", "property": "shifts of the vibrations at Γ with pressure", "method": {"name": "harmonic modes at Γ, from force constants by perturbation theory in r²SCAN, in cells with 2% less and more volume, with the shape and atoms relaxed", "program": "The DFT code, with our own scripts for the modes and their slopes", "known_error": "In our tests on 14 insulators without moments, half of 62 measured slopes, all under 10 cm⁻¹ per GPa, were met within 0.4, and nine in ten within 1.1."}, "notes": ["A Grüneisen parameter is −d ln ν/d ln V, and a slope is that times the frequency over the bulk modulus, both at zero pressure and 0 K.", "In our tests, two codes' Grüneisen parameters differed by up to 0.15 for lines above 170 cm⁻¹, and mostly by up to 0.4 for those from 90 to 150, and none under 90 was compared. For a line near 90 cm⁻¹ that pressure softens fast, they were −5.9 and −4.4.", "Polar modes are taken at their transverse frequencies.", "The remaining notes are on the crystal's structure and ground state.", "The gap in r²SCAN is typically 20 to 30% too narrow, by our tests."], "values": {"highest_mode_slope_cm-1_per_GPa": 2.9, "highest_mode_gruneisen_parameter": 0.2, "least_gruneisen_parameter_of_modes_from_50_cm-1": -0.8, "modes": [{"frequency_cm-1": 58, "symmetry": "B1g", "allowed_in": "Raman", "gruneisen_parameter": -0.5, "slope_cm-1_per_GPa": -0.5, "kinetic_energy_and_motion": "Se 68%, O 29%; shifts Se₂O₅ groups"}, {"frequency_cm-1": 67, "symmetry": "B1u", "allowed_in": "infrared", "gruneisen_parameter": -0.8, "slope_cm-1_per_GPa": -0.8, "kinetic_energy_and_motion": "O 62%, Se 32%"}, {"frequency_cm-1": 71, "symmetry": "B3g", "allowed_in": "Raman", "gruneisen_parameter": -0.2, "slope_cm-1_per_GPa": -0.2, "kinetic_energy_and_motion": "Se 73%, O 24%"}, {"frequency_cm-1": 79, "symmetry": "B3u", "allowed_in": "infrared", "gruneisen_parameter": 0.8, "slope_cm-1_per_GPa": 1.0, "kinetic_energy_and_motion": "Se 71%, O 25%; shifts Se₂O₅ groups"}, {"frequency_cm-1": 99, "symmetry": "B3g", "allowed_in": "Raman", "gruneisen_parameter": 0.9, "slope_cm-1_per_GPa": 1.4, "kinetic_energy_and_motion": "Se 70%, O 28%; shifts Se₂O₅ groups"}, {"frequency_cm-1": 108, "symmetry": "B3u", "allowed_in": "infrared", "gruneisen_parameter": 0.6, "slope_cm-1_per_GPa": 1.0, "kinetic_energy_and_motion": "Se 60%, O 29%; turns Se₂O₅ groups"}, {"frequency_cm-1": 111, "symmetry": "Ag", "allowed_in": "Raman", "gruneisen_parameter": 0.8, "slope_cm-1_per_GPa": 1.5, "kinetic_energy_and_motion": "O 52%, Se 43%"}, {"frequency_cm-1": 116, "symmetry": "B1u", "allowed_in": "infrared", "gruneisen_parameter": 0.1, "slope_cm-1_per_GPa": 0.1, "kinetic_energy_and_motion": "O 74%, Mg 19%; bends Se₂O₅ groups"}, {"frequency_cm-1": 119, "symmetry": "Au", "allowed_in": "neither Raman nor infrared", "gruneisen_parameter": 1.2, "slope_cm-1_per_GPa": 2.3, "kinetic_energy_and_motion": "Se 71%, O 28%"}, {"frequency_cm-1": 127, "symmetry": "B1g", "allowed_in": "Raman", "gruneisen_parameter": 1.2, "slope_cm-1_per_GPa": 2.3, "kinetic_energy_and_motion": "O 80%, Se 17%"}, {"frequency_cm-1": 129, "symmetry": "Ag", "allowed_in": "Raman", "gruneisen_parameter": 1.5, "slope_cm-1_per_GPa": 3.1, "kinetic_energy_and_motion": "Se 65%, O 35%; turns Se₂O₅ groups"}, {"frequency_cm-1": 129, "symmetry": "B2g", "allowed_in": "Raman", "gruneisen_parameter": 1.6, "slope_cm-1_per_GPa": 3.2, "kinetic_energy_and_motion": "Se 72%, O 25%; shifts Se₂O₅ groups"}, {"frequency_cm-1": 133, "symmetry": "Au", "allowed_in": "neither Raman nor infrared", "gruneisen_parameter": 0.9, "slope_cm-1_per_GPa": 2.0, "kinetic_energy_and_motion": "Se 54%, O 46%"}, {"frequency_cm-1": 136, "symmetry": "B3g", "allowed_in": "Raman", "gruneisen_parameter": 1.1, "slope_cm-1_per_GPa": 2.3, "kinetic_energy_and_motion": "O 65%, Se 28%"}, {"frequency_cm-1": 142, "symmetry": "B1g", "allowed_in": "Raman", "gruneisen_parameter": 0.7, "slope_cm-1_per_GPa": 1.5, "kinetic_energy_and_motion": "O 59%, Se 38%"}, {"frequency_cm-1": 148, "symmetry": "B1u", "allowed_in": "infrared", "gruneisen_parameter": 0.8, "slope_cm-1_per_GPa": 1.9, "kinetic_energy_and_motion": "Se 77%, O 20%; turns Se₂O₅ groups"}, {"frequency_cm-1": 153, "symmetry": "B2g", "allowed_in": "Raman", "gruneisen_parameter": 1.1, "slope_cm-1_per_GPa": 2.8, "kinetic_energy_and_motion": "Se 58%, O 40%; turns Se₂O₅ groups"}, {"frequency_cm-1": 153, "symmetry": "B2u", "allowed_in": "infrared", "gruneisen_parameter": 1.0, "slope_cm-1_per_GPa": 2.4, "kinetic_energy_and_motion": "Se 63%, O 32%; turns Se₂O₅ groups"}, {"frequency_cm-1": 159, "symmetry": "B1g", "allowed_in": "Raman", "gruneisen_parameter": 0.5, "slope_cm-1_per_GPa": 1.2, "kinetic_energy_and_motion": "Se 71%, O 28%; turns Se₂O₅ groups"}, {"frequency_cm-1": 166, "symmetry": "B3g", "allowed_in": "Raman", "gruneisen_parameter": 1.2, "slope_cm-1_per_GPa": 3.1, "kinetic_energy_and_motion": "O 55%, Se 44%; bends Se₂O₅ groups"}, {"frequency_cm-1": 169, "symmetry": "B1u", "allowed_in": "infrared", "gruneisen_parameter": 0.9, "slope_cm-1_per_GPa": 2.4, "kinetic_energy_and_motion": "O 57%, Se 42%"}, {"frequency_cm-1": 174, "symmetry": "B3u", "allowed_in": "infrared", "gruneisen_parameter": 0.85, "slope_cm-1_per_GPa": 2.4, "kinetic_energy_and_motion": "O 91%; bends Se₂O₅ groups"}, {"frequency_cm-1": 184, "symmetry": "B2u", "allowed_in": "infrared", "gruneisen_parameter": 0.66, "slope_cm-1_per_GPa": 1.9, "kinetic_energy_and_motion": "O 62%, Se 37%; bends Se₂O₅ groups"}, {"frequency_cm-1": 187, "symmetry": "B3u", "allowed_in": "infrared", "gruneisen_parameter": 0.5, "slope_cm-1_per_GPa": 1.5, "kinetic_energy_and_motion": "O 53%, Mg 31%, Se 16%"}, {"frequency_cm-1": 189, "symmetry": "B1g", "allowed_in": "Raman", "gruneisen_parameter": 0.91, "slope_cm-1_per_GPa": 2.7, "kinetic_energy_and_motion": "O 54%, Se 35%"}, {"frequency_cm-1": 189, "symmetry": "Ag", "allowed_in": "Raman", "gruneisen_parameter": 0.48, "slope_cm-1_per_GPa": 1.4, "kinetic_energy_and_motion": "Se 54%, O 41%; bends Se₂O₅ groups"}, {"frequency_cm-1": 190, "symmetry": "B2g", "allowed_in": "Raman", "gruneisen_parameter": 0.47, "slope_cm-1_per_GPa": 1.4, "kinetic_energy_and_motion": "O 72%, Se 28%; bends Se₂O₅ groups"}, {"frequency_cm-1": 195, "symmetry": "Au", "allowed_in": "neither Raman nor infrared", "gruneisen_parameter": 0.77, "slope_cm-1_per_GPa": 2.4, "kinetic_energy_and_motion": "Se 60%, O 39%; bends Se₂O₅ groups"}, {"frequency_cm-1": 196, "symmetry": "B2u", "allowed_in": "infrared", "gruneisen_parameter": 0.28, "slope_cm-1_per_GPa": 0.9, "kinetic_energy_and_motion": "O 62%, Se 30%; bends Se₂O₅ groups"}, {"frequency_cm-1": 199, "symmetry": "B3g", "allowed_in": "Raman", "gruneisen_parameter": 0.44, "slope_cm-1_per_GPa": 1.4, "kinetic_energy_and_motion": "O 81%; turns Se₂O₅ groups"}, {"frequency_cm-1": 215, "symmetry": "B2g", "allowed_in": "Raman", "gruneisen_parameter": 0.38, "slope_cm-1_per_GPa": 1.3, "kinetic_energy_and_motion": "O 56%, Se 37%; bends Se₂O₅ groups"}, {"frequency_cm-1": 230, "symmetry": "B3u", "allowed_in": "infrared", "gruneisen_parameter": 0.37, "slope_cm-1_per_GPa": 1.3, "kinetic_energy_and_motion": "O 82%"}, {"frequency_cm-1": 243, "symmetry": "Ag", "allowed_in": "Raman", "gruneisen_parameter": 0.63, "slope_cm-1_per_GPa": 2.4, "kinetic_energy_and_motion": "O 68%, Se 25%; bends Se₂O₅ groups"}, {"frequency_cm-1": 246, "symmetry": "Au", "allowed_in": "neither Raman nor infrared", "gruneisen_parameter": 0.8, "slope_cm-1_per_GPa": 3.1, "kinetic_energy_and_motion": "O 74%, Mg 23%; bends Se₂O₅ groups"}, {"frequency_cm-1": 248, "symmetry": "B1u", "allowed_in": "infrared", "gruneisen_parameter": 0.85, "slope_cm-1_per_GPa": 3.3, "kinetic_energy_and_motion": "O 66%, Mg 31%"}, {"frequency_cm-1": 248, "symmetry": "B1g", "allowed_in": "Raman", "gruneisen_parameter": 0.08, "slope_cm-1_per_GPa": 0.3, "kinetic_energy_and_motion": "O 66%, Mg 30%; bends Se₂O₅ groups"}, {"frequency_cm-1": 260, "symmetry": "B3g", "allowed_in": "Raman", "gruneisen_parameter": 0.82, "slope_cm-1_per_GPa": 3.4, "kinetic_energy_and_motion": "Mg 59%, O 30%"}, {"frequency_cm-1": 275, "symmetry": "B3g", "allowed_in": "Raman", "gruneisen_parameter": 0.69, "slope_cm-1_per_GPa": 3.0, "kinetic_energy_and_motion": "O 80%; bends Se₂O₅ groups"}, {"frequency_cm-1": 281, "symmetry": "B2g", "allowed_in": "Raman", "gruneisen_parameter": 0.56, "slope_cm-1_per_GPa": 2.5, "kinetic_energy_and_motion": "Mg 54%, O 38%"}, {"frequency_cm-1": 285, "symmetry": "B1u", "allowed_in": "infrared", "gruneisen_parameter": 0.91, "slope_cm-1_per_GPa": 4.1, "kinetic_energy_and_motion": "O 58%, Mg 31%; bends Se₂O₅ groups"}, {"frequency_cm-1": 286, "symmetry": "Au", "allowed_in": "neither Raman nor infrared", "gruneisen_parameter": 0.81, "slope_cm-1_per_GPa": 3.7, "kinetic_energy_and_motion": "O 55%, Mg 28%, Se 17%; bends Se₂O₅ groups"}, {"frequency_cm-1": 296, "symmetry": "Ag", "allowed_in": "Raman", "gruneisen_parameter": 1.28, "slope_cm-1_per_GPa": 6.0, "kinetic_energy_and_motion": "Mg 78%; stretches Mg–O"}, {"frequency_cm-1": 302, "symmetry": "B1g", "allowed_in": "Raman", "gruneisen_parameter": 1.58, "slope_cm-1_per_GPa": 7.6, "kinetic_energy_and_motion": "Mg 49%, O 44%; stretches Mg–O"}, {"frequency_cm-1": 313, "symmetry": "B3u", "allowed_in": "infrared", "gruneisen_parameter": 1.58, "slope_cm-1_per_GPa": 7.8, "kinetic_energy_and_motion": "Mg 50%, O 38%; stretches Mg–O"}, {"frequency_cm-1": 315, "symmetry": "B1u", "allowed_in": "infrared", "gruneisen_parameter": 1.51, "slope_cm-1_per_GPa": 7.5, "kinetic_energy_and_motion": "Mg 63%, O 31%"}, {"frequency_cm-1": 316, "symmetry": "Ag", "allowed_in": "Raman", "gruneisen_parameter": 0.67, "slope_cm-1_per_GPa": 3.3, "kinetic_energy_and_motion": "O 69%, Se 31%; bends Se₂O₅ groups"}, {"frequency_cm-1": 320, "symmetry": "B2u", "allowed_in": "infrared", "gruneisen_parameter": 1.26, "slope_cm-1_per_GPa": 6.4, "kinetic_energy_and_motion": "Mg 72%, O 16%; stretches Mg–O"}, {"frequency_cm-1": 324, "symmetry": "B3u", "allowed_in": "infrared", "gruneisen_parameter": 1.76, "slope_cm-1_per_GPa": 9.0, "kinetic_energy_and_motion": "Mg 59%, O 33%"}, {"frequency_cm-1": 336, "symmetry": "B2g", "allowed_in": "Raman", "gruneisen_parameter": 1.26, "slope_cm-1_per_GPa": 6.7, "kinetic_energy_and_motion": "O 43%, Mg 29%, Se 28%; bends Se₂O₅ groups"}, {"frequency_cm-1": 337, "symmetry": "Au", "allowed_in": "neither Raman nor infrared", "gruneisen_parameter": 0.31, "slope_cm-1_per_GPa": 1.7, "kinetic_energy_and_motion": "O 52%, Se 30%, Mg 18%; bends Se₂O₅ groups"}, {"frequency_cm-1": 342, "symmetry": "B2u", "allowed_in": "infrared", "gruneisen_parameter": 0.76, "slope_cm-1_per_GPa": 4.1, "kinetic_energy_and_motion": "O 68%, Se 30%; bends Se₂O₅ groups"}, {"frequency_cm-1": 352, "symmetry": "B3g", "allowed_in": "Raman", "gruneisen_parameter": 2.54, "slope_cm-1_per_GPa": 14.2, "kinetic_energy_and_motion": "Mg 76%, O 22%; stretches Mg–O"}, {"frequency_cm-1": 355, "symmetry": "B1g", "allowed_in": "Raman", "gruneisen_parameter": 2.39, "slope_cm-1_per_GPa": 13.5, "kinetic_energy_and_motion": "Mg 88%; stretches Mg–O"}, {"frequency_cm-1": 373, "symmetry": "Ag", "allowed_in": "Raman", "gruneisen_parameter": 0.67, "slope_cm-1_per_GPa": 4.0, "kinetic_energy_and_motion": "O 88%; bends Se₂O₅ groups"}, {"frequency_cm-1": 383, "symmetry": "B3u", "allowed_in": "infrared", "gruneisen_parameter": 0.85, "slope_cm-1_per_GPa": 5.2, "kinetic_energy_and_motion": "O 75%; bends Se₂O₅ groups"}, {"frequency_cm-1": 397, "symmetry": "B1g", "allowed_in": "Raman", "gruneisen_parameter": 0.89, "slope_cm-1_per_GPa": 5.6, "kinetic_energy_and_motion": "O 91%; bends Se₂O₅ groups"}, {"frequency_cm-1": 398, "symmetry": "Au", "allowed_in": "neither Raman nor infrared", "gruneisen_parameter": 0.92, "slope_cm-1_per_GPa": 5.8, "kinetic_energy_and_motion": "O 79%; bends Se₂O₅ groups"}, {"frequency_cm-1": 402, "symmetry": "B3g", "allowed_in": "Raman", "gruneisen_parameter": 0.92, "slope_cm-1_per_GPa": 5.9, "kinetic_energy_and_motion": "O 66%, Mg 23%; bends Se₂O₅ groups"}, {"frequency_cm-1": 417, "symmetry": "B2g", "allowed_in": "Raman", "gruneisen_parameter": 0.8, "slope_cm-1_per_GPa": 5.3, "kinetic_energy_and_motion": "O 88%; bends Se₂O₅ groups"}, {"frequency_cm-1": 417, "symmetry": "B1u", "allowed_in": "infrared", "gruneisen_parameter": 1.65, "slope_cm-1_per_GPa": 10.9, "kinetic_energy_and_motion": "O 75%, Mg 18%; bends Se₂O₅ groups"}, {"frequency_cm-1": 436, "symmetry": "B2u", "allowed_in": "infrared", "gruneisen_parameter": 0.86, "slope_cm-1_per_GPa": 5.9, "kinetic_energy_and_motion": "O 94%; bends Se₂O₅ groups"}, {"frequency_cm-1": 436, "symmetry": "B1u", "allowed_in": "infrared", "gruneisen_parameter": 1.04, "slope_cm-1_per_GPa": 7.2, "kinetic_energy_and_motion": "O 76%; bends Se₂O₅ groups"}, {"frequency_cm-1": 442, "symmetry": "B3u", "allowed_in": "infrared", "gruneisen_parameter": 1.13, "slope_cm-1_per_GPa": 8.0, "kinetic_energy_and_motion": "O 84%; bends Se₂O₅ groups"}, {"frequency_cm-1": 443, "symmetry": "Ag", "allowed_in": "Raman", "gruneisen_parameter": 0.67, "slope_cm-1_per_GPa": 4.7, "kinetic_energy_and_motion": "O 82%; bends Se₂O₅ groups"}, {"frequency_cm-1": 449, "symmetry": "B2u", "allowed_in": "infrared", "gruneisen_parameter": 0.54, "slope_cm-1_per_GPa": 3.8, "kinetic_energy_and_motion": "O 85%; bends Se₂O₅ groups"}, {"frequency_cm-1": 451, "symmetry": "B1g", "allowed_in": "Raman", "gruneisen_parameter": 1.04, "slope_cm-1_per_GPa": 7.4, "kinetic_energy_and_motion": "O 82%; bends Se₂O₅ groups"}, {"frequency_cm-1": 454, "symmetry": "B3g", "allowed_in": "Raman", "gruneisen_parameter": 0.85, "slope_cm-1_per_GPa": 6.1, "kinetic_energy_and_motion": "O 86%; bends Se₂O₅ groups"}, {"frequency_cm-1": 455, "symmetry": "B2g", "allowed_in": "Raman", "gruneisen_parameter": 0.55, "slope_cm-1_per_GPa": 4.0, "kinetic_energy_and_motion": "O 83%; bends Se₂O₅ groups"}, {"frequency_cm-1": 460, "symmetry": "Au", "allowed_in": "neither Raman nor infrared", "gruneisen_parameter": 0.56, "slope_cm-1_per_GPa": 4.1, "kinetic_energy_and_motion": "O 76%; bends Se₂O₅ groups"}, {"frequency_cm-1": 503, "symmetry": "Ag", "allowed_in": "Raman", "gruneisen_parameter": 0.3, "slope_cm-1_per_GPa": 2.4, "kinetic_energy_and_motion": "O 85%, Se 15%; stretches Se–O symmetrically"}, {"frequency_cm-1": 503, "symmetry": "B2g", "allowed_in": "Raman", "gruneisen_parameter": 0.33, "slope_cm-1_per_GPa": 2.6, "kinetic_energy_and_motion": "O 84%, Se 16%; stretches Se–O symmetrically"}, {"frequency_cm-1": 508, "symmetry": "B2u", "allowed_in": "infrared", "gruneisen_parameter": 0.37, "slope_cm-1_per_GPa": 3.0, "kinetic_energy_and_motion": "O 83%, Se 17%; stretches Se–O symmetrically"}, {"frequency_cm-1": 516, "symmetry": "B3u", "allowed_in": "infrared", "gruneisen_parameter": 1.22, "slope_cm-1_per_GPa": 10.0, "kinetic_energy_and_motion": "O 89%; stretches Se–O antisymmetrically"}, {"frequency_cm-1": 529, "symmetry": "Au", "allowed_in": "neither Raman nor infrared", "gruneisen_parameter": 0.48, "slope_cm-1_per_GPa": 4.0, "kinetic_energy_and_motion": "O 82%, Se 15%; stretches Se–O symmetrically"}, {"frequency_cm-1": 534, "symmetry": "B3g", "allowed_in": "Raman", "gruneisen_parameter": 1.01, "slope_cm-1_per_GPa": 8.5, "kinetic_energy_and_motion": "O 89%; stretches Se–O antisymmetrically"}, {"frequency_cm-1": 563, "symmetry": "B1g", "allowed_in": "Raman", "gruneisen_parameter": 0.94, "slope_cm-1_per_GPa": 8.4, "kinetic_energy_and_motion": "O 86%; stretches Se–O antisymmetrically"}, {"frequency_cm-1": 584, "symmetry": "B1u", "allowed_in": "infrared", "gruneisen_parameter": 0.83, "slope_cm-1_per_GPa": 7.7, "kinetic_energy_and_motion": "O 80%; stretches Se–O antisymmetrically"}, {"frequency_cm-1": 750, "symmetry": "B2u", "allowed_in": "infrared", "gruneisen_parameter": 0.49, "slope_cm-1_per_GPa": 5.9, "kinetic_energy_and_motion": "O 80%, Se 20%; stretches Se–O antisymmetrically"}, {"frequency_cm-1": 751, "symmetry": "B1u", "allowed_in": "infrared", "gruneisen_parameter": 0.49, "slope_cm-1_per_GPa": 5.8, "kinetic_energy_and_motion": "O 81%, Se 18%; stretches Se–O antisymmetrically"}, {"frequency_cm-1": 756, "symmetry": "B3u", "allowed_in": "infrared", "gruneisen_parameter": 0.55, "slope_cm-1_per_GPa": 6.6, "kinetic_energy_and_motion": "O 81%, Se 19%; stretches Se–O antisymmetrically"}, {"frequency_cm-1": 769, "symmetry": "B3g", "allowed_in": "Raman", "gruneisen_parameter": 0.46, "slope_cm-1_per_GPa": 5.6, "kinetic_energy_and_motion": "O 83%, Se 17%; stretches Se–O antisymmetrically"}, {"frequency_cm-1": 792, "symmetry": "Ag", "allowed_in": "Raman", "gruneisen_parameter": 0.29, "slope_cm-1_per_GPa": 3.7, "kinetic_energy_and_motion": "O 82%, Se 18%; stretches Se–O antisymmetrically"}, {"frequency_cm-1": 798, "symmetry": "Au", "allowed_in": "neither Raman nor infrared", "gruneisen_parameter": 0.54, "slope_cm-1_per_GPa": 6.8, "kinetic_energy_and_motion": "O 82%, Se 17%; stretches Se–O antisymmetrically"}, {"frequency_cm-1": 805, "symmetry": "B1g", "allowed_in": "Raman", "gruneisen_parameter": 0.37, "slope_cm-1_per_GPa": 4.8, "kinetic_energy_and_motion": "O 83%, Se 17%; stretches Se–O antisymmetrically"}, {"frequency_cm-1": 825, "symmetry": "Au", "allowed_in": "neither Raman nor infrared", "gruneisen_parameter": 0.16, "slope_cm-1_per_GPa": 2.1, "kinetic_energy_and_motion": "O 87%; stretches Se–O"}, {"frequency_cm-1": 828, "symmetry": "B1u", "allowed_in": "infrared", "gruneisen_parameter": 0.26, "slope_cm-1_per_GPa": 3.4, "kinetic_energy_and_motion": "O 88%; stretches Se–O symmetrically"}, {"frequency_cm-1": 830, "symmetry": "B1g", "allowed_in": "Raman", "gruneisen_parameter": 0.35, "slope_cm-1_per_GPa": 4.7, "kinetic_energy_and_motion": "O 90%; stretches Se–O symmetrically"}, {"frequency_cm-1": 852, "symmetry": "B3u", "allowed_in": "infrared", "gruneisen_parameter": 0.24, "slope_cm-1_per_GPa": 3.3, "kinetic_energy_and_motion": "O 89%; stretches Se–O"}, {"frequency_cm-1": 856, "symmetry": "B2g", "allowed_in": "Raman", "gruneisen_parameter": 0.57, "slope_cm-1_per_GPa": 7.8, "kinetic_energy_and_motion": "O 87%; stretches Se–O"}, {"frequency_cm-1": 861, "symmetry": "Ag", "allowed_in": "Raman", "gruneisen_parameter": 0.41, "slope_cm-1_per_GPa": 5.6, "kinetic_energy_and_motion": "O 89%; stretches Se–O symmetrically"}, {"frequency_cm-1": 861, "symmetry": "B3g", "allowed_in": "Raman", "gruneisen_parameter": 0.35, "slope_cm-1_per_GPa": 4.7, "kinetic_energy_and_motion": "O 90%; stretches Se–O symmetrically"}, {"frequency_cm-1": 871, "symmetry": "B2u", "allowed_in": "infrared", "gruneisen_parameter": 0.26, "slope_cm-1_per_GPa": 3.6, "kinetic_energy_and_motion": "O 88%; stretches Se–O"}, {"frequency_cm-1": 910, "symmetry": "B2g", "allowed_in": "Raman", "gruneisen_parameter": 0.2, "slope_cm-1_per_GPa": 2.9, "kinetic_energy_and_motion": "O 84%, Se 16%; stretches Se–O"}], "bulk_modulus_GPa": 63, "percent_change_of_axes_for_1_percent_of_volume": {"a": 0.25, "b": 0.25, "c": 0.5}}, "structure": {"cell": {"a": 6.825, "b": 10.39, "c": 6.044}, "sites": [["Mg", "4c", 0, 0.0601, 0.25], ["Se", "8d", 0.1329, 0.3456, 0.0304], ["O", "4c", 0, 0.4315, 0.25], ["O", "8d", 0.1576, 0.0679, 0.5477], ["O", "8d", 0.1912, 0.2086, 0.1572]], "relaxed_in": "r²SCAN", "starting_structure": "a calculated one from the Materials Project"}, "ground_state": {"method": "r²SCAN", "program": "dft", "energy_above_hull_meV_per_atom": 0, "magnetic_order": "none"}, "notes_on_the_results": {"notes": ["A separate calculation of its harmonic spectrum, by frozen waves, found no imaginary mode at its own wavevectors."]}, "run_times": {"this_property": ["r²SCAN relaxation in a fixed cell, 6 runs (32 atoms, 90 k-points): from 16 s (2 steps) to 51 s (7 steps) on 16 vCPUs (AMD EPYC), summing to 3.2 min.", "r²SCAN DFPT Γ-point phonons with their ground state, 3 runs (32 atoms, 24 k-points): 79 to 82 s each on 16 vCPUs (AMD EPYC), summing to 4.0 min.", "Together these used 1.9 vCPU-hours."]}}